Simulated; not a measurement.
{"formula": "CaGa2As2", "space_group": "R-3m", "property": "point defect", "of": {"defect": "O on As's site"}, "method": {"name": "r²SCAN supercell at one k-point, searched from several starting structures in PBEsol, corrected for its size, and set against HSE06's band edges", "program": "VASP 6.6.1, with our DFT code for the band edges and the permittivity, and pydefect 0.10.1 for the correction", "known_error": "Twenty donors' levels were 0.15 eV from measured ones on average, but the seven deeper than 0.1 eV were 0.4 off and the worst 1.4; formation energies were 0.5 eV off for Schottky and Frenkel pairs, nearly all in halides, and a like calculation of neutral oxygen vacancies was 0.8 eV off."}, "notes": ["Charges from +1 to −3 were calculated, in a supercell of 50 atoms whose images lie 10.3 Å apart. There, at one mean-value k-point, away from Γ, VASP relaxed 22 defect structures with PBEsol, and then, with r²SCAN, the best at each charge that the defect held. A relaxation stops, often at its first step in the second functional, once it is predicted to gain under 4 meV more in the first or 8 meV in the second, and that gain is counted. One that runs out of steps may have up to 50 meV left. The size correction (after Kumagai and Oba) uses a static permittivity of 16.5 to 19.5 by axis, from our DFT code's perturbation theory with r²SCAN. That functional gives this crystal a direct gap of only 0.23 eV, so the permittivity is a rough one, from a coarse k-mesh that avoids the points of high symmetry.", "O₂ is taken as no richer than at 1000 K and 1 bar, and all else is at 0 K."], "caution": "Some of these results are doubtful; see the notes after them.", "values": {"host_band_gap_eV": 0.4, "stable_charges": [0, -1, -2, -3], "transition_levels": [{"charges": "0/-1", "above_valence_band_eV": 0.01, "below_conduction_band_eV": 0.39, "kind": "shallow acceptor"}, {"charges": "-1/-2", "above_valence_band_eV": 0.02, "below_conduction_band_eV": 0.37, "kind": "shallow acceptor"}, {"charges": "-2/-3", "above_valence_band_eV": 0.05, "below_conduction_band_eV": 0.34, "kind": "shallow acceptor"}], "formation_energy_with_fermi_level_at_valence_band_top_eV": {"0": 1.73, "-1": 1.74, "-2": 1.76, "-3": 1.81}, "formation_energy_with_fermi_level_in_mid_gap_eV": 1.22, "growth_for_these_energies": {"favours_the_defect": "most", "chemical_potentials_from_elements_at_0_K_eV": {"O": -4.37, "As": -0.9}, "in_equilibrium_with": ["solid GaAs from the Materials Project", "solid CaGa₄ from the Materials Project", "solid CaO from the Materials Project"]}}, "structure": {"cell": {"a": 3.987, "c": 24.966}, "sites": [["Ca", "3a", 0, 0, 0], ["Ga", "6c", 0, 0, 0.4513], ["As", "6c", 0, 0, 0.2564]], "relaxed_in": "r²SCAN", "starting_structure": "a calculated one from the Materials Project"}, "ground_state": {"method": "r²SCAN", "program": "our DFT code", "energy_above_hull_meV_per_atom": 0, "magnetic_order": "none"}, "notes_on_the_results": {"notes": ["Aligned by the mean electrostatic potential, HSE06's valence-band top lies 0.09 eV below r²SCAN's, and its conduction-band bottom 0.14 eV above r²SCAN's, whose gap is 0.17 eV with the supercell's settings. Unless it is said below, a deep level stays put while those edges move, so its depth changes by that edge's shift.", "The level (0/−1) is shallow: no deeper state of its hole was found by a search that began in PBEsol, and a hydrogen-like model with a calculated band mass of 0.13 free-electron masses binds it by under 0.01 eV. The level (−1/−2) is shallow: no deeper state of its hole was found by a search that began in PBEsol, and a hydrogen-like model with a calculated band mass of 0.13 free-electron masses binds it by roughly 0.023 eV. The level (−2/−3) is shallow: no deeper state of its hole was found by a search that began in PBEsol, and a hydrogen-like model with a calculated band mass of 0.13 free-electron masses binds it by roughly 0.053 eV.", "At a charge of −3, it has 1 Ga at 1.99 Å and 3 Ca at 2.19 to 2.27 Å, where As had 3 Ga at 2.52 Å and 3 Ca at 3.00 Å (of which 2 Ga are now 3.39 to 3.41 Å away), and lies 1.3 Å off the site, and one Ga atom has moved 2.1 Å towards the defect's site.", "At a charge of −1 it or the atoms near it can rearrange, but the best such structure that was found misses being stable by 0.45 eV where it comes nearest: it has 1 Ga at 1.91 Å and 2 Ca at 2.21 Å, where As had 3 Ga at 2.52 Å and 3 Ca at 3.00 Å (of which 1 Ca is now 3.47 Å away and 2 Ga are now 3.04 to 3.12 Å away), and lies 1.2 Å off the site.", "With the Fermi level at the valence-band top, the formation energy is 2.94 eV at a charge of +1. By these runs that charge is never stable, and in a larger cell the defect may not keep it.", "With so narrow a gap in r²SCAN the bands are far from parabolic, so the band mass is rough, and so is a shallow level's depth. Only the nearest neighbours are listed, so longer bonds may be left out.", "Another form of this crystal is 2 meV per atom lower, so this one may be unstable to a distortion that this supercell can't hold.", "The remaining notes are on the crystal's structure and ground state.", "In r²SCAN, a gap as narrow as this crystal's is often half the real one, or less."]}, "run_times": {"this_property": ["Our DFT code, r²SCAN single point (5 atoms, 100 k-points): 5 s on 4 vCPUs (Intel Xeon 6975P-C).", "Our DFT code, HSE06 single point with band energies, 2 runs (5 atoms, 196 k-points, bands at 3 k-points): 32 to 47 s each on 16 vCPUs (AMD EPYC).", "Our DFT code, r²SCAN single point with band energies (5 atoms, 200 k-points, bands at 4 k-points): 8 s on 4 vCPUs (AMD EPYC 9R45).", "Our DFT code, r²SCAN DFPT permittivity and Born charges with their ground state (5 atoms, 100 k-points): 3.2 min on 4 vCPUs (Intel Xeon 6975P-C).", "Our DFT code, r²SCAN DFPT Γ-point phonons with their ground state (5 atoms, 100 k-points): 12 min on 4 vCPUs (AMD EPYC 7R32).", "pydefect, finite-size charge corrections, 22 runs: 2 to 3 s each on 4 vCPUs, summing to 48 s.", "Its runs, timed or not, include those on the perfect crystal, and any on an element, but not those behind its hull of competing phases."]}}